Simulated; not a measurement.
{"formula": "SrAs3", "space_group": "C2/m", "property": "Bader charges", "method": {"name": "r²SCAN+rVV10, with Bader's analysis of the density", "program": "our DFT code", "known_error": "In our tests on over 100 crystals, our DFT code's and VASP's mean charges of an element differed by 0.01 e in the median, and by about 0.3 e at most, in perchlorates, where our DFT code's match a calculation with all the electrons."}, "notes": ["Sites are numbered by element in the order of the structure's list, and are given only where an element's atoms differ by 0.05 e or more.", "A Bader charge is not an oxidation state: in a salt it's usually smaller, and in an alloy it also counts how the atoms share the space.", "Our own script averages the atoms' charges, and gives any maximum of the density on a bond between two like atoms of a non-metal or metalloid to those atoms.", "Electrons between the atoms, as in an electride, count as an atom's unless the density has a maximum there."], "values": {"mean_charges_e": {"Sr": 1.43, "As": -0.48}, "charges_of_unlike_sites_e": {"As1": -0.16, "As2": -0.64}, "mean_basin_volumes_Å3": {"Sr": 19.4, "As": 26.8}}, "structure": {"cell": {"a": 9.608, "b": 7.676, "c": 5.879, "beta": 112.75}, "sites": [["Sr", "4i", 0.1633, 0, 0.3347], ["As", "4i", 0.4962, 0, 0.7873], ["As", "8j", 0.1387, 0.2325, 0.8058]], "relaxed_in": "r²SCAN+rVV10", "starting_structure": "a calculated one from the Materials Project"}, "ground_state": {"method": "r²SCAN+rVV10", "program": "our DFT code", "energy_above_hull_meV_per_atom": 0, "magnetic_order": "none"}, "run_times": {"this_property": ["Our DFT code, r²SCAN+rVV10 single point with Bader charges (8 atoms, 500 k-points): 7 s on 16 vCPUs (AMD EPYC)."]}}